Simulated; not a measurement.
{"material": "amorphous Ta₅₉Al₁₈Zr₁₈Ba₅ oxide", "nominal_atomic_percent": {"Al": 5.71, "Ba": 1.58, "O": 68.3, "Ta": 18.7, "Zr": 5.71}, "how_its_cells_were_made": "The learned potential PET-MAD-S 1.6 cooled 6 melts of about 98 atoms (starting temperature 4200 to 4400 K) at 92 to 97 K/ps, with its pressure corrected to DFT's, to 45% of their starting temperature, and then to 300 K in a few ps. VASP, in r²SCAN+rVV10 without spin, then relaxed each glass's atoms and volume at 0 K. Springs kept the hot anions from pairing. So fast a quench leaves more disorder than a real glass has, and the composition may really crystallise or unmix.", "cell": "Number 2 of 6. One cell's values scatter about the glass's.", "atoms_in_the_cell": {"Al": 6, "Ba": 1, "O": 67, "Ta": 18, "Zr": 6}, "structure": {"method": "A learned potential's quench, last relaxed in r²SCAN+rVV10 by our DFT code.", "cubic_cell_side_angstrom": 10.971, "positions_angstrom": {"Al": [[9.73, 4.11, 5.94], [8.7, 5.12, 8.53], [7.71, 6.43, 6.38], [4.16, 2.95, 6.66], [3.72, 9.1, 7.04], [8.02, 5.29, 3.72]], "Ba": [[4.33, 3.21, 10.19]], "O": [[5.09, 2.04, 4.96], [4.24, 8.02, 3.9], [4.76, 6.49, 1.37], [6.67, 0.53, 6.5], [10.09, 9.09, 3.2], [4.88, 0.3, 10.07], [4.92, 8.07, 10.02], [10.12, 7.84, 0.38], [2.45, 8.69, 5.72], [1.48, 8.41, 3.36], [10.55, 0.99, 9.61], [6.87, 10.08, 0.66], [1.64, 6.29, 6.5], [3.51, 1.5, 1.15], [3.85, 9.24, 1.3], [0.22, 5.09, 1.28], [6.81, 9.69, 3.98], [9.23, 2.61, 2.39], [5.45, 9.47, 7.89], [8.24, 9.38, 9.24], [8.46, 2.79, 6.06], [1.28, 10.28, 10.83], [8.84, 9.87, 5.49], [1.65, 10.72, 2.26], [0.99, 0.98, 7.26], [7.94, 8.07, 1.98], [8.52, 6.98, 4.62], [1.01, 6.22, 9.14], [2.0, 0.25, 4.77], [7.1, 1.23, 9.02], [3.77, 7.4, 7.66], [9.13, 0.37, 7.51], [2.13, 1.48, 9.87], [7.17, 5.03, 5.33], [8.41, 5.16, 1.95], [10.94, 9.49, 8.54], [6.27, 1.7, 1.46], [0.68, 2.46, 1.35], [8.16, 7.97, 7.26], [9.12, 3.41, 8.46], [3.89, 5.23, 4.86], [8.51, 2.51, 10.94], [7.41, 1.25, 4.28], [6.47, 6.28, 3.24], [4.56, 0.01, 3.15], [1.04, 3.21, 3.82], [7.41, 7.38, 10.57], [0.38, 3.58, 6.26], [3.43, 5.89, 10.02], [4.41, 10.15, 5.66], [10.32, 1.25, 4.9], [6.03, 7.22, 6.07], [2.75, 2.75, 5.65], [2.75, 10.04, 8.2], [6.92, 3.66, 3.37], [10.61, 8.31, 6.2], [4.33, 1.62, 7.8], [7.12, 5.92, 8.24], [5.76, 3.62, 6.79], [9.24, 5.51, 6.88], [9.72, 10.23, 0.89], [0.9, 5.98, 4.14], [9.61, 4.47, 4.19], [3.26, 4.31, 7.64], [6.45, 4.34, 0.48], [1.68, 7.53, 0.57], [9.52, 5.62, 9.98]], "Ta": [[0.07, 6.29, 10.8], [10.68, 3.73, 2.58], [5.61, 0.37, 8.31], [6.7, 3.11, 5.25], [8.41, 8.64, 3.75], [5.14, 6.6, 4.56], [8.68, 0.8, 5.65], [5.7, 0.15, 4.7], [3.71, 7.57, 0.34], [1.0, 7.62, 5.15], [9.44, 9.36, 7.44], [1.14, 1.67, 5.55], [7.49, 3.07, 1.53], [1.3, 10.96, 8.93], [8.4, 9.13, 0.24], [1.77, 1.06, 0.8], [2.72, 6.0, 8.26], [8.94, 1.79, 9.29]], "Zr": [[5.1, 10.95, 1.06], [0.49, 9.15, 1.55], [6.57, 7.84, 8.75], [6.83, 6.23, 1.17], [2.98, 9.74, 3.79], [1.92, 4.65, 5.25]]}}, "density": {"method": "The volume that VASP's r²SCAN+rVV10 gave after the learned potential's quench.", "known_error": "It was 4% from the measured density (root mean square) in 45 oxide glasses and dense films.", "g_per_cm3": 6.51}, "thermal_conductivity": {"method": "Calculated by the harmonic theory of Allen and Feldman, in r²SCAN+rVV10 without spin, by our plane-wave PAW DFT code. That relaxed the cell's atoms again at its volume, to 0.003 eV/Å, and found its force constants by perturbation theory, at 500 eV and Γ. They were interpolated to 4×4×4 wavevectors, with the long-ranged forces of the Born charges. A mode's diffusivity sums its couplings to the others by the heat flux, and we gave that sum's delta function a Gaussian's standard deviation of 1.2 meV, which is four spacings of the lower half of the modes. The modes have Bose–Einstein statistics, and the structure is frozen at every temperature. Anharmonicity, the long free paths of sound waves, any electrons' heat and a film's interfaces are left out.", "known_error": "It usually reads low, and it failed its check on films. For about 55 bulk oxide glasses at room temperature, it gave a median 0.8 of the measured value, and 0.65 to 1.1 for eight in ten. About a quarter of those were measured as diffusivities, which we multiplied by our own heat capacities. For 19 oxide and nitride films the median was 0.8 too, but that range was 0.5 to 1.6, and it predicted the changes between one laboratory's films no better than assuming none. In–Zn and In–Ga–Zn oxides read 0.45 to 0.75, and no oxide of Hf or Zr could be checked. Other temperatures are nearly unchecked, and the cold values can be much lower still, as Si₃N₄'s was at 100 K.", "at_300_k_w_per_m_k": 0.776, "along_x_y_and_z_at_300_k_w_per_m_k": [0.792, 0.751, 0.785], "by_temperature_w_per_m_k": {"100 K": 0.383, "150 K": 0.531, "200 K": 0.638, "250 K": 0.717, "300 K": 0.776, "400 K": 0.853, "500 K": 0.898, "600 K": 0.926}}, "dielectric_response": {"method": "Perturbation theory in r²SCAN+rVV10 by our DFT code, on a shifted 2×2×2 mesh, with the ions' part from the harmonic modes at Γ. One soft mode can dominate that part in a cell.", "known_error": "These weren't themselves checked against measurements. In 356 oxide cells both constants were a median 2% above those of a method in VASP, whose static constant erred by about 25% against measured oxides. That one was 1.6 to 1.8 times too high for five of nine films with much La or Zr, and only 0.4 to 0.6 of the four highest measured constants, those of Nb₂O₅, SrTa₂O₆, LaLuO₃ and a bismuth borate.", "electronic_dielectric_constant": 4.01, "static_dielectric_constant": 18.0, "mean_born_charges_e": {"Al": 3.3, "Ba": 2.85, "O": -2.37, "Ta": 5.71, "Zr": 5.52}}, "run_times": ["r²SCAN+rVV10 relaxation, perturbation theory with a field and Allen–Feldman sums in our DFT code (98 atoms): 642 s on 16 vCPUs (AMD EPYC)."]}